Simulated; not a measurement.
{"material": "amorphous SiO₂/largely crystalline HfO₂ with an oxide layer of 75% Sn and 25% Al", "family": "dipole layers between amorphous silica and largely crystalline hafnia", "design": {"dopant": "Sn", "codopant": "Al", "share": 25}, "added_cations_1e14_per_cm2": {"Al": 1.81, "Sn": 5.44}, "method": "Learned potentials made this structure. NEP89 quenched the two films, and PET-MAD relaxed them, and then, with every mass set to 25 u, melted the middle of the stack at 5000 K, held it at 3200 K for 4.5 ps, cooled it to 1400 K in 9 ps and then to 100 K, and relaxed it. r²SCAN at 500 eV (PAW, Γ point, dipole correction) then relaxed it for up to 12 steps, towards 0.12 eV/Å. Atoms tagged 0 stayed where the potentials put them, and those tagged 2 moved as one body. The undoped stacks' and crystalline oxides' values were calculated beforehand in the DFT code, with the same PAW files. A threshold shift is the vacuum step of a blank, which is the same stack with a layer of HfO₂, less this stack's.", "check_against_measurements": "This method missed its check: for six elements, differences between mean shifts were 0.32 V off, where 0.25 was allowed and predicting no change gives 0.44. That supports a large change's direction, and not its size. The other quantities are unchecked. Measured with Al alone, in other stacks: +40 mV for each 10¹⁴/cm² (Suarez-Segovia et al., IEEE Electron Device Letters), and +0.12 V for 0.56 nm of its oxide (Zheng et al., IEEE Transactions on Electron Devices, 2022). No measured shift was compared for Sn.", "limits": "There is no silicon channel, gate metal or fixed charge, and the layer was put at the interface by hand. The potentials have no explicit long-range electrostatics. PET-MAD's energies favour large dipoles more than r²SCAN's do, so it probably exaggerates differences between layers. The slab's free faces can set its gap. The melt's height is fixed by an assumed volume for each oxide, which the added thickness mostly repeats.", "note": "This is one small glass. Its step scatters from glass to glass by 0.6 to 1.2 V, depending on the layer, so only the mean of many is a prediction. A state's shares are as the DFT code divides it among the atoms, and another division would give other shares.", "zero_of_the_shifts": "The blank only adds HfO₂ to HfO₂, which should shift nothing, yet its vacuum step lies 0.26 ± 0.05 V from that of the stack with no layer, for an unknown cause. So the zero of these shifts is unsure by about that much, and those from the blank were mostly more negative than the measured ones.", "threshold_shift_of_all_cells_V": {"mean": 0.015, "standard_error": 0.067, "cells": 117, "mean_from_the_stack_with_no_layer": 0.282}, "r2SCAN": {"vacuum_step_hafnia_less_silica_eV": -2.234, "slab_gap_eV": 1.916, "highest_filled_state_shares": {"O": 0.96, "Si": 0.0, "Hf": 0.01, "Sn": 0.02, "Al": 0.01}, "lowest_empty_state_shares": {"O": 0.52, "Si": 0.0, "Hf": 0.04, "Sn": 0.43, "Al": 0.0}, "threshold_shift_V": 0.646, "largest_force_left_eV_per_angstrom": 0.105, "dopants": {"Al": {"effective_coordination_number": 4.16, "oxygen_bond_angstrom": 1.8, "share_of_its_oxygens_on_Si": 0.33, "share_of_its_oxygens_on_Hf": 0.56}, "Sn": {"effective_coordination_number": 5.21, "oxygen_bond_angstrom": 2.043, "share_of_its_oxygens_on_Si": 0.25, "share_of_its_oxygens_on_Hf": 0.62}}, "Si_O_Si_bridges": 41, "oxygens_on_one_Si": 14, "O_O_bonds": 0}, "structure_from_the_learned_potentials": {"cell_angstrom": [10.5, 10.5, 29.0], "elements": "O Si O O Si O O O O O O O Si Si O O Si Si O O Si O O O O O O Si Si O Si Si O Si Si Si O Si O O O Si Si O O O O O Si Si O O Si Si O O O O O O Si O O O O Si O O O O Si O O O O Hf O O Hf O O O O O O O Hf O O O O O O Hf O O O O Hf O O O Hf Hf O O Hf Hf O O O O O O O O Hf O Hf O Hf Hf O Hf O Hf O Hf O Hf Hf O Hf O O Hf O Hf Hf O O Hf O Hf O O O Sn Sn O Sn O O O Sn Sn Sn O O O O Al O O Al O O", "tags": "11101010001001110000010010011111101100010101111100010010000101001011001012222211221111222121212211221211112221111112122212222121211121212221121111111111111111111111111", "positions_angstrom": [[0.396, 4.065, 12.345], [3.263, 7.201, 11.815], [2.111, 3.883, 10.277], [10.174, 3.996, 5.237], [4.392, 0.973, 10.686], [6.128, 1.006, 5.715], [5.907, 1.441, 10.354], [4.032, 7.667, 8.339], [0.287, 7.834, 7.553], [8.171, 8.088, 7.903], [5.98, 4.116, 16.34], [9.475, 1.37, 5.629], [5.433, 10.312, 6.61], [3.518, 3.663, 9.49], [9.569, 8.467, 9.92], [7.8, 8.433, 12.24], [9.619, 8.668, 8.303], [2.504, 10.096, 6.871], [2.319, 4.42, 5.616], [2.261, 8.677, 6.069], [0.765, 8.012, 6.009], [6.731, 6.534, 9.945], [1.303, 0.606, 6.498], [10.314, 9.224, 5.398], [9.241, 5.537, 13.868], [5.412, 8.695, 6.292], [7.575, 3.194, 5.539], [0.383, 4.305, 18.768], [7.068, 8.778, 13.657], [4.812, 4.447, 10.111], [5.796, 5.533, 10.88], [9.03, 1.361, 10.814], [10.147, 4.377, 9.866], [4.936, 7.294, 7.034], [4.375, 7.38, 14.363], [0.617, 3.51, 10.831], [6.409, 2.52, 7.842], [6.594, 1.3, 8.903], [6.242, 6.45, 7.482], [3.622, 2.023, 9.662], [8.523, 5.543, 8.461], [9.264, 8.804, 11.513], [10.264, 0.127, 6.282], [8.17, 1.179, 9.409], [1.462, 7.8, 19.589], [5.972, 7.629, 14.298], [4.728, 6.56, 11.578], [9.318, 10.42, 11.543], [9.132, 2.937, 5.946], [0.816, 5.0, 5.87], [6.099, 10.469, 8.092], [2.713, 8.025, 10.541], [6.217, 2.586, 6.216], [9.75, 4.507, 8.335], [3.56, 8.118, 13.181], [9.269, 3.171, 7.55], [0.504, 5.069, 7.468], [4.152, 6.164, 6.158], [0.719, 6.55, 5.305], [4.356, 9.916, 10.174], [3.755, 4.588, 6.389], [8.125, 2.065, 17.953], [2.544, 9.824, 8.463], [3.454, 4.271, 7.952], [4.014, 5.777, 14.502], [7.463, 6.754, 8.474], [4.012, 1.037, 12.249], [8.195, 2.33, 11.752], [3.888, 0.28, 6.469], [4.923, 3.544, 5.89], [3.458, 8.84, 9.364], [9.679, 10.195, 7.745], [3.821, 0.764, 20.08], [2.766, 2.521, 21.743], [0.04, 2.513, 21.937], [4.17, 7.763, 22.233], [2.798, 0.764, 23.694], [8.05, 0.765, 23.694], [7.974, 6.113, 19.416], [6.663, 4.758, 11.991], [0.034, 6.01, 21.942], [8.044, 4.264, 23.708], [3.479, 2.32, 14.932], [1.167, 7.752, 16.489], [8.152, 8.667, 14.88], [8.24, 2.975, 14.321], [9.417, 4.26, 22.233], [2.794, 4.262, 23.703], [0.36, 0.758, 23.752], [1.112, 5.627, 18.022], [2.758, 6.007, 21.746], [6.246, 10.152, 13.58], [8.008, 6.008, 21.747], [2.55, 6.025, 19.701], [8.017, 2.524, 21.747], [0.041, 9.508, 21.934], [1.257, 0.851, 20.061], [2.172, 6.12, 12.212], [1.508, 2.512, 23.325], [8.047, 7.761, 23.698], [1.018, 2.983, 18.059], [5.606, 7.768, 23.763], [4.993, 0.676, 17.64], [7.682, 7.959, 16.622], [1.144, 9.822, 17.932], [1.424, 4.271, 20.082], [4.17, 4.264, 22.232], [6.759, 2.516, 23.33], [5.287, 9.512, 21.941], [3.963, 4.357, 19.94], [0.824, 2.57, 15.349], [3.619, 7.711, 15.806], [6.836, 4.365, 19.548], [3.901, 10.374, 15.65], [6.71, 7.844, 19.801], [0.356, 7.761, 23.758], [4.616, 3.92, 14.91], [5.61, 0.764, 23.755], [9.422, 7.759, 22.23], [5.603, 4.264, 23.761], [7.938, 9.567, 19.647], [4.176, 0.766, 22.229], [2.795, 7.761, 23.7], [6.754, 6.013, 23.333], [5.291, 2.516, 21.94], [7.264, 2.176, 19.628], [5.284, 6.016, 21.946], [2.377, 9.765, 19.734], [2.765, 9.511, 21.744], [2.339, 6.004, 16.229], [5.129, 7.81, 18.552], [8.993, 6.725, 17.688], [1.507, 9.508, 23.325], [3.214, 4.162, 16.598], [8.017, 9.511, 21.745], [2.407, 2.329, 19.61], [0.353, 4.26, 23.759], [9.427, 0.76, 22.227], [6.757, 9.513, 23.327], [3.752, 9.392, 18.148], [6.373, 0.284, 19.245], [1.503, 6.008, 23.329], [3.919, 7.695, 20.178], [5.244, 4.5, 18.304], [3.074, 1.585, 17.659], [5.452, 2.499, 18.498], [8.804, 9.223, 17.789], [7.59, 2.813, 16.223], [2.478, 9.33, 16.504], [9.088, 4.128, 16.573], [4.843, 0.95, 14.088], [9.478, 4.614, 19.551], [6.031, 1.364, 16.015], [5.726, 2.82, 13.634], [10.495, 8.038, 18.209], [10.054, 3.964, 14.829], [0.333, 6.082, 12.858], [3.829, 6.219, 18.066], [10.377, 7.949, 12.319], [1.182, 5.421, 14.806], [6.446, 6.328, 17.828], [7.271, 3.307, 12.784], [6.126, 9.017, 17.229], [9.27, 7.804, 20.043], [2.208, 2.608, 16.401], [0.059, 1.986, 10.623], [8.804, 0.787, 20.168]]}, "structure_after_r2SCAN": {"cell_angstrom": [10.5, 10.5, 29.0], "elements": "O Si O O Si O O O O O O O Si Si O O Si Si O O Si O O O O O O Si Si O Si Si O Si Si Si O Si O O O Si Si O O O O O Si Si O O Si Si O O O O O O Si O O O O Si O O O O Si O O O O Hf O O Hf O O O O O O O Hf O O O O O O Hf O O O O Hf O O O Hf Hf O O Hf Hf O O O O O O O O Hf O Hf O Hf Hf O Hf O Hf O Hf O Hf Hf O Hf O O Hf O Hf Hf O O Hf O Hf O O O Sn Sn O Sn O O O Sn Sn Sn O O O O Al O O Al O O", "tags": "11101010001001110000010010011111101100010101111100010010000101001011001012222211221111222121212211221211112221111112122212222121211121212221121111111111111111111111111", "positions_angstrom": [[0.461, 4.062, 12.313], [3.192, 7.298, 11.685], [2.19, 3.848, 10.309], [10.174, 3.996, 5.237], [4.371, 0.965, 10.569], [6.128, 1.006, 5.715], [5.912, 1.434, 10.357], [4.032, 7.667, 8.339], [0.287, 7.834, 7.553], [8.171, 8.088, 7.903], [6.012, 4.349, 15.902], [9.475, 1.37, 5.629], [5.433, 10.312, 6.61], [3.557, 3.651, 9.453], [9.646, 8.533, 9.91], [7.779, 8.538, 11.982], [9.619, 8.668, 8.303], [2.504, 10.096, 6.871], [2.319, 4.42, 5.616], [2.261, 8.677, 6.069], [0.765, 8.012, 6.009], [6.727, 6.585, 9.929], [1.303, 0.606, 6.498], [10.314, 9.224, 5.398], [9.145, 5.563, 13.491], [5.412, 8.695, 6.292], [7.575, 3.194, 5.539], [0.381, 4.598, 18.35], [7.067, 9.016, 13.352], [4.841, 4.441, 10.101], [5.746, 5.619, 10.817], [9.071, 1.453, 10.675], [10.217, 4.429, 9.86], [4.936, 7.294, 7.034], [4.411, 7.634, 14.13], [0.674, 3.51, 10.791], [6.409, 2.52, 7.842], [6.594, 1.3, 8.903], [6.242, 6.45, 7.482], [3.675, 2.01, 9.5], [8.523, 5.543, 8.461], [9.297, 8.951, 11.446], [10.264, 0.127, 6.282], [8.177, 1.141, 9.334], [1.467, 8.102, 19.145], [6.01, 7.882, 14.09], [4.646, 6.658, 11.427], [9.307, 10.567, 11.524], [9.132, 2.937, 5.946], [0.816, 5.0, 5.87], [6.099, 10.469, 8.092], [2.586, 8.089, 10.437], [6.217, 2.586, 6.216], [9.75, 4.507, 8.335], [3.534, 8.31, 12.962], [9.269, 3.171, 7.55], [0.504, 5.069, 7.468], [4.152, 6.164, 6.158], [0.719, 6.55, 5.305], [4.388, 9.885, 10.139], [3.755, 4.588, 6.389], [8.151, 2.302, 17.581], [2.544, 9.824, 8.463], [3.454, 4.271, 7.952], [4.025, 6.044, 14.251], [7.463, 6.754, 8.474], [3.86, 1.108, 12.082], [8.268, 2.612, 11.42], [3.888, 0.28, 6.469], [4.923, 3.544, 5.89], [3.456, 8.845, 9.323], [9.679, 10.195, 7.745], [3.828, 1.065, 19.63], [2.79, 2.831, 21.288], [0.065, 2.823, 21.483], [4.194, 8.072, 21.778], [2.823, 1.074, 23.239], [8.074, 1.075, 23.239], [7.959, 6.411, 18.974], [6.58, 4.956, 12.021], [0.058, 6.319, 21.487], [8.068, 4.574, 23.254], [3.507, 2.577, 14.587], [1.179, 8.02, 16.056], [8.187, 9.008, 14.536], [8.279, 2.97, 13.995], [9.441, 4.57, 21.778], [2.818, 4.571, 23.248], [0.384, 1.068, 23.298], [1.102, 5.929, 17.621], [2.782, 6.317, 21.291], [6.223, 10.355, 13.206], [8.032, 6.317, 21.293], [2.542, 6.322, 19.274], [8.041, 2.833, 21.292], [0.065, 9.818, 21.479], [1.259, 1.19, 19.633], [2.127, 6.201, 12.098], [1.532, 2.822, 22.87], [8.071, 8.07, 23.244], [1.052, 3.304, 17.626], [5.63, 8.077, 23.308], [4.99, 0.94, 17.302], [7.646, 8.243, 16.224], [1.106, 10.107, 17.509], [1.414, 4.569, 19.672], [4.194, 4.574, 21.778], [6.783, 2.825, 22.875], [5.311, 9.822, 21.486], [3.959, 4.638, 19.501], [0.87, 2.647, 14.982], [3.679, 7.995, 15.559], [6.83, 4.67, 19.091], [3.904, 10.618, 15.314], [6.718, 8.134, 19.33], [0.38, 8.071, 23.303], [4.649, 4.149, 14.471], [5.634, 1.074, 23.3], [9.446, 8.068, 21.775], [5.627, 4.574, 23.307], [7.942, 9.881, 19.192], [4.2, 1.076, 21.774], [2.819, 8.07, 23.245], [6.778, 6.323, 22.878], [5.316, 2.826, 21.485], [7.266, 2.486, 19.226], [5.308, 6.325, 21.492], [2.339, 10.095, 19.303], [2.789, 9.821, 21.29], [2.365, 6.248, 15.862], [5.102, 8.091, 18.103], [8.981, 7.002, 17.25], [1.531, 9.818, 22.87], [3.266, 4.409, 16.224], [8.041, 9.821, 21.291], [2.425, 2.659, 19.173], [0.377, 4.569, 23.304], [9.451, 1.07, 21.773], [6.781, 9.822, 22.872], [3.72, 9.676, 17.758], [6.369, 0.597, 18.893], [1.527, 6.318, 22.874], [3.94, 7.964, 19.738], [5.229, 4.777, 17.838], [3.074, 1.848, 17.275], [5.461, 2.792, 18.096], [8.807, 9.504, 17.356], [7.603, 3.023, 15.864], [2.447, 9.604, 16.104], [9.13, 4.303, 16.145], [4.843, 1.139, 13.812], [9.475, 4.9, 19.135], [6.038, 1.579, 15.684], [5.738, 2.918, 13.292], [10.49, 8.313, 17.764], [10.09, 3.99, 14.405], [0.277, 6.221, 12.673], [3.813, 6.481, 17.651], [10.382, 8.146, 12.345], [1.099, 5.606, 14.568], [6.417, 6.613, 17.369], [7.301, 3.439, 12.535], [6.13, 9.351, 16.862], [9.284, 8.103, 19.598], [2.248, 2.849, 16.003], [0.128, 2.0, 10.494], [8.83, 1.077, 19.735]]}, "run_times": ["melt and quench of 2 cells with the learned potential PET-MAD, 64 runs (167 atoms): 3,048 to 6,376 s each on 4 vCPUs (AMD EPYC, Intel Xeon).", "r²SCAN relaxation, 128 runs (167 atoms): 121 to 1,069 s each on 16 vCPUs (AMD EPYC, Intel Xeon).", "HSE06 single point, 2 runs (167 atoms): 649 to 962 s each on 16 vCPUs (Intel Xeon)."]}